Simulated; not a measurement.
{"subject": "Segregation of B as an interstitial to the Σ5 (310)[001] symmetric tilt boundary of CoSi2 (fluorite)", "series": ["Guests as interstitials at the Σ5 (310)[001] symmetric tilt boundary of CoSi2 (fluorite), in which the guest changes", "B as an interstitial at the grain boundaries of CoSi2 (fluorite), in which the boundary changes"], "method": "Plane-wave PAW r²SCAN, at a cutoff of 510 eV, with no spin–orbit coupling, zero-point energy or entropy. The periodic cell has 174 sites and one guest for every 0.89 nm² of the boundary, 8.4 Å from its images. Its size is fixed, and its second boundary, whose atoms are held, is 12.4 Å away. The learned potential PET-MAD proposed forms at the boundary from 66 starts. r²SCAN relaxed 6 of those forms, mostly the likeliest to be lowest. The perfect crystal, in a cell of 96 sites, was searched likewise. The potential also started the guest on the host's sites, with that atom pushed into a hole or onto the face, and in further holes. Forms that DFT found lower from those are included. Throughout, the perfect crystal included, the guest is an added atom. It may prefer another sort of site, which isn't compared here. A guest beside a vacancy wasn't tried, and a large one may lie lower there. Relaxations ran to 0.015 eV/Å, looser than the program's default, on 4 k-points with a Gaussian smearing of 0.25 eV. Each energy is a single point on 26 k-points, at a smearing of 0.15 eV, with a search for lower electronic states, extrapolated to no smearing. In those the program solves a few k-points and interpolates to the rest, which isn't its default, and the search's trials take a coarser mesh. The other cells' meshes are about as dense. The other methods are such single points on r²SCAN's lowest structures, scaled to their own volume of CoSi2: PBEsol (390 eV, lengths × 0.9993) and RPBE (390 eV, lengths × 1.0144). Neighbours are an element's atoms up to 1.25 times as far as its nearest. A segregation energy is a form's energy less that of the guest's lowest form in the perfect crystal, so a negative one means that the boundary binds it. Whether the guest would dissolve or precipitate isn't tested.", "known_errors": "In our tests on 6 cases in conducting compounds, twice the area moved the lowest segregation energy by 0.03 eV on average (3% of the mean size, and at most 0.05 eV), and the change in the work of separation by 0.02 eV on average (2% of the mean size, and at most 0.03 eV). Harder searches on other potentials found a form over 0.05 eV lower, in the bulk or at the boundary, in 1 of 20 random cases, and on the faces in 1 of 20. The wider cells were of NiAl, RuAl and TiN, the searches were in those, ZrN and TaN, and neither had a silicide or an antisite. An added guest in a conducting compound has many forms. ", "lab_check": "Too few measurements could be compared to pass or fail our segregation energies in conducting compounds. Against the only one, a loosely measured free energy in NiAl, r²SCAN bound the guest too strongly, by 438% of the measured size.", "clean_boundary": {"method": "r²SCAN", "crystal": "fluorite", "sigma": 5, "disorientation_deg": 36.87, "energy_J_m2": 1.29, "excess_volume_A": 0.22, "work_of_separation_J_m2": 3.41, "roomiest_hole_radius_A": 2.49, "roomiest_hole_radius_in_the_bulk_A": 2.3, "repeat_in_coincidence_cells": 2, "found_by": "A search of 6,984 trials on interatomic potentials, ranked by the learned PET-MAD, varied the grains' slide, the boundary's number of atoms and its repeat, at the crystal's composition. r²SCAN relaxed the lowest candidates, and this is the lowest of those that ended soundly, or the simplest that ties with it. Another form lies within 3% of its energy."}, "in_the_perfect_crystal": [{"form": "on a site of Co, whose atom it has pushed into a hole", "r²SCAN": {"site_without_the_guest": {"neighbours": "8 Si at a mean 2.30 Å", "Voronoi_volume_A3": 10.6}, "guest_to_the_pushed_atom_A": 4.66, "guest_to_neighbours_A": {"Si": [2.19, 2.24, 2.27, 2.28, 2.28, 2.32, 2.32, 2.32]}, "guest_Voronoi_volume_A3": 10.2, "largest_move_of_the_host_but_for_the_pushed_atom_A": 0.17, "guest_Bader_charge_e": -1.62}}, {"form": "interstitial", "r²SCAN": {"nearest_site_of_the_clean_cell_A": 1.35, "guest_to_neighbours_A": {"Si": [1.87, 2.27, 2.27, 2.27], "Co": [2.05, 2.05, 2.05]}, "guest_Voronoi_volume_A3": 9.2, "largest_move_of_the_host_A": 0.52, "guest_Bader_charge_e": -0.97, "above_the_lowest_eV": 1.61}}], "at_the_boundary": [{"form": "interstitial, on the plane", "such_places_per_nm2": 1.12, "r²SCAN": {"nearest_site_of_the_clean_cell_A": 1.91, "guest_to_neighbours_A": {"Si": [2.04, 2.07, 2.1, 2.24, 2.24], "Co": [2.11, 2.12]}, "guest_Voronoi_volume_A3": 10.2, "largest_move_of_the_host_A": 0.18, "guest_Bader_charge_e": -1.61, "segregation_energy_eV": -1.08}}, {"form": "interstitial, on the plane", "such_places_per_nm2": 1.12, "r²SCAN": {"nearest_site_of_the_clean_cell_A": 1.88, "guest_to_neighbours_A": {"Si": [2.07, 2.11, 2.11, 2.23, 2.27], "Co": [2.08, 2.1]}, "guest_Voronoi_volume_A3": 10.3, "largest_move_of_the_host_A": 0.19, "guest_Bader_charge_e": -1.45, "segregation_energy_eV": -1.02}}, {"form": "on a site of Si, whose atom it has pushed into a hole, on the plane", "such_places_per_nm2": 1.12, "r²SCAN": {"site_without_the_guest": {"neighbours": "4 Co at a mean 2.29 Å and 3 Si at a mean 2.51 Å", "Voronoi_volume_A3": 13.7}, "guest_to_the_pushed_atom_A": 2.08, "guest_off_that_site_A": 0.59, "guest_to_neighbours_A": {"Co": [2.0, 2.05, 2.08], "Si": [2.08, 2.12, 2.13]}, "guest_Voronoi_volume_A3": 11.6, "largest_move_of_the_host_but_for_the_pushed_atom_A": 1.41, "guest_Bader_charge_e": -1.1, "segregation_energy_eV": -0.61}}, {"form": "interstitial, 1.3 Å from the plane", "such_places_per_nm2": 1.12, "r²SCAN": {"nearest_site_of_the_clean_cell_A": 1.58, "guest_to_neighbours_A": {"Co": [1.88, 1.91, 2.0], "Si": [2.02, 2.1, 2.15]}, "guest_Voronoi_volume_A3": 9.1, "largest_move_of_the_host_A": 0.46, "guest_Bader_charge_e": -1.06, "segregation_energy_eV": -0.24}}, {"form": "interstitial, on the plane", "such_places_per_nm2": 1.12, "r²SCAN": {"nearest_site_of_the_clean_cell_A": 1.78, "guest_to_neighbours_A": {"Si": [2.02, 2.03, 2.03, 2.07, 2.08], "Co": [2.05]}, "guest_Voronoi_volume_A3": 9.9, "largest_move_of_the_host_A": 0.25, "guest_Bader_charge_e": -2.41, "segregation_energy_eV": -0.19}}, {"form": "interstitial, 0.9 Å from the plane", "such_places_per_nm2": 1.12, "r²SCAN": {"nearest_site_of_the_clean_cell_A": 1.57, "guest_to_neighbours_A": {"Co": [1.95, 2.04], "Si": [2.01, 2.05, 2.05, 2.08]}, "guest_Voronoi_volume_A3": 9.7, "largest_move_of_the_host_A": 0.5, "guest_Bader_charge_e": -1.72, "segregation_energy_eV": -0.13}}], "lowest_form": {"segregation_energy_eV": {"r²SCAN": -1.08, "PBEsol": -0.88, "RPBE": -1.03}, "agreement": "The methods agree on the sign. In r²SCAN, PBEsol and RPBE the boundary binds the guest. They span 0.20 eV, or 19% of the largest."}, "cohesion": {"method": "The cell is parted at a weak cut, though not the weakest, by 13 Å of vacuum, with a dipole correction, and relaxed. The change in the work of separation is the guest's energy on the faces less that in its lowest form at the boundary (Rice and Wang's measure), so a positive one strengthens it and a negative one embrittles it. This is ideal brittle parting, with no plasticity, and it matters only as far as the guest gathers there. r²SCAN relaxed 6 of the potential's forms on the faces.", "lab_check": "Too few measurements could be compared to pass or fail our changes to cohesion in conducting compounds. r²SCAN had the right sign for 0 of 2 guests that mechanical tests find to strengthen NiAl's boundaries, or for 2 of 2 with the guest left where the cut finds it. No other compound was checked.", "doubts": ["Some of these results are doubtful; see the notes after them."], "with_the_guest_in_its_lowest_form_on_or_just_under_either_face": {"form": "added, 1.2 Å beneath the outermost plane of a face that ends in Si", "r²SCAN": {"guest_to_neighbours_A": {"Co": [1.93, 1.97, 2.01], "Si": [2.02, 2.15, 2.16]}, "guest_Voronoi_volume_A3": 9.6, "largest_move_of_the_host_A": 1.1, "guest_Bader_charge_e": -1.13, "change_in_work_function_eV": 0.11, "segregation_energy_eV": -1.09}, "change_in_work_of_separation_eV_per_guest": {"r²SCAN": -0.01, "PBEsol": -0.04, "RPBE": -0.14}, "at_this_coverage": {"r²SCAN": {"J_m2": 0.0, "percent_of_the_clean_work": -0.1}}, "agreement": "In RPBE it lowers the work of this parting, which may not be the easiest. In r²SCAN and PBEsol the value is within 0.05 eV of zero. They span 0.13 eV, or 93% of the largest."}, "with_the_guest_left_where_that_cut_finds_it": {"form": "added, 0.7 Å beneath the outermost plane of a face that ends in Si, though open to the vacuum", "r²SCAN": {"guest_to_neighbours_A": {"Co": [1.93, 2.0], "Si": [2.03, 2.06, 2.1]}, "largest_move_of_the_host_A": 0.19, "guest_Bader_charge_e": -1.32, "change_in_work_function_eV": 0.15, "segregation_energy_eV": -0.98}, "change_in_work_of_separation_eV_per_guest": {"r²SCAN": 0.1, "PBEsol": 0.0, "RPBE": 0.05}, "at_this_coverage": {"r²SCAN": {"J_m2": 0.02, "percent_of_the_clean_work": 0.5}}, "agreement": "In r²SCAN it raises the work of this parting, which isn't the easiest. In PBEsol and RPBE the value is within 0.05 eV of zero. They span 0.10 eV, or 100% of the largest."}, "notes_on_the_results": {"doubts": ["A form that counts on the faces moves three or more of the host's atoms by over 0.6 Å in this narrow cell, so its energy may depend on the coverage. ", "In r²SCAN and RPBE, on the faces, the cell without the guest is magnetic, which may be an artefact.", "So its faces are metastable, and the value of a guest that disturbs them is unsure by up to about 0.6 eV."]}}, "structure": {"about": "The lowest form at the boundary, relaxed in r²SCAN, in Å, from the guest outwards. The boundary is normal to z.", "cell": [[10.631, 0.0, 0.0], [0.0, 8.405, 0.0], [0.0, 0.0, 24.816]], "atoms": "B 0.00 0.00 0.00; Si 2.03 0.22 0.02; Si -1.67 0.60 1.08; Si -0.21 -0.73 -1.96; Co 1.09 -1.81 0.03; Co -1.49 1.08 -1.05; Si 0.28 2.22 0.01; Si -0.07 -1.12 1.94; Si -0.14 1.54 2.85; Si 2.50 -0.86 -2.09; Si -0.18 1.71 -2.91; Si 2.53 -0.97 2.06; Si -0.12 -3.21 -1.32; Si -2.85 -0.70 -1.86; Si -2.94 -1.17 1.98; Si -0.18 -3.62 1.16; Co 1.12 -0.22 3.66; Co 1.13 -0.02 -3.67; Co 1.27 3.11 1.88; Si 2.74 2.82 -0.13; Co -1.50 -2.36 -2.85; Co 3.69 0.90 -1.25; Co 1.08 3.34 -1.93; Co 3.70 0.93 1.26; Co -1.50 3.70 -0.40; Si -3.30 2.30 -0.06; Co -1.46 -2.72 2.80; Si 2.42 1.72 -2.92; Si 2.46 1.51 3.02; Si 2.40 -3.32 -1.22; Si 2.41 -3.43 1.19; Si -2.79 1.70 -2.88; Si -2.89 1.55 2.97; Si -2.91 -3.14 -1.28; Co -4.22 -1.73 0.05; Si -2.80 -3.58 1.17; Si -0.18 -1.65 -4.59; Si -0.17 -1.91 4.54; Si -5.14 0.39 0.02; Co -1.47 2.34 4.52; Co 3.82 -2.57 -2.77; Si -0.17 0.63 5.37; Si -0.11 4.00 3.66; Co 3.82 -2.70 2.74; Co -1.49 2.57 -4.57; Si 2.50 -1.68 -4.54; Si -0.17 0.87 -5.39; Si 2.51 -1.88 4.53; Co -4.17 0.02 -3.62; Co -4.15 -0.21 3.67; Co -4.10 3.16 1.99; Si 5.11 -0.86 -2.01; Si -0.18 -4.15 -3.71; Si 5.11 -0.97 2.00; Si -2.84 -1.61 -4.54; Co -3.99 3.42 -2.03; Si -2.80 -1.88 4.51; Co 5.09 2.68 -0.13; Si 2.48 0.87 -5.35; Si 2.49 0.62 5.39; Si 2.51 4.01 3.69; Si -2.81 0.64 5.37; Si 2.45 4.20 -3.68; Si 5.14 1.54 2.91; Si 5.17 1.79 -2.76; Si -2.85 0.88 -5.36; Si -2.82 4.02 3.69; Si -2.79 -4.13 -3.73; Si 5.19 -3.47 -1.20; Co 3.82 2.35 4.59; Co 1.16 -3.34 -5.37; Co 3.82 2.56 -4.49; Si 5.20 -3.62 1.18; Co -1.51 -0.80 -6.22; Co -1.49 -1.05 6.20; Co 1.19 -3.56 5.36; Si -0.14 3.16 6.20; Si 5.13 -1.66 -4.50; Si 5.13 -1.88 4.52; Si -0.18 3.41 -6.25; Co 1.17 1.45 7.05; Co 3.82 -0.80 -6.20; Co 1.17 1.71 -7.05; Co 3.82 -1.05 6.22; Si 2.49 3.16 6.25; Si 5.15 0.64 5.37; Si 5.16 0.88 -5.33; Si 2.48 3.37 -6.19; Si -0.17 -2.48 -7.07; Si -2.84 3.15 6.18; Si 5.16 4.02 3.69; Co -4.15 -3.31 -5.37; Si -0.15 -2.74 7.05; Si 5.20 -4.19 -3.70; Si -2.83 3.41 -6.23; Co -4.16 -3.54 5.36; Si 2.48 -2.48 -7.05; Si -0.13 -0.25 7.87; Si -0.18 0.05 -7.90; Si -2.82 -2.48 -7.04; Si 2.50 -2.73 7.09; Si -2.82 -2.73 7.04; Si 2.51 0.04 -7.90; Si 2.52 -0.20 7.92; Co -4.15 1.47 7.06; Si -2.83 -0.21 7.85; Si -2.82 0.07 -7.88; Co -4.17 1.73 -7.07; Si 5.17 3.18 6.24; Si 5.16 3.39 -6.17; Co -1.51 3.96 7.85; Si -0.21 2.24 8.69; Co 1.16 -1.62 -8.75; Si 5.15 -2.47 -7.02; Co 1.18 -1.88 8.80; Co -1.53 -4.15 -7.95; Si -0.15 2.58 -8.73; Si 5.16 -2.72 7.09; Si 2.44 2.33 8.73; Si 5.13 0.04 -7.89; Si 2.49 2.54 -8.72; Si -2.79 2.26 8.71; Si 5.15 -0.20 7.90; Si -2.89 2.60 -8.77; Co 3.81 -4.19 -7.83; Co 3.82 3.98 7.95; Co -1.49 0.44 9.58; Co -1.52 0.92 -9.58; Co -4.12 -1.61 -8.72; Co -4.10 -1.86 8.78; Si -0.17 -3.58 9.47; Si -0.14 -3.34 -9.57; Si 2.49 -3.37 -9.51; Co 3.82 0.70 9.65; Co 3.82 0.85 -9.67; Si 5.20 2.33 8.74; Si 5.12 2.55 -8.73; Si -0.07 -0.67 -10.43; Si -2.86 -3.34 -9.61; Si -2.80 -3.60 9.54; Si 2.47 -3.66 9.68; Si -0.14 -1.21 10.59; Si 2.55 -0.88 -10.41; Si 2.54 -1.01 10.41; Si -2.89 -0.69 -10.42; Co 0.97 3.12 10.40; Co 1.14 3.40 -10.41; Si -2.77 -1.22 10.60; Si -0.09 1.25 11.14; Si 5.18 -3.33 -9.38; Si -0.20 1.74 -11.24; Si 5.24 -3.61 9.52; Si -2.87 1.26 11.13; Si 2.44 1.61 11.21; Si 2.45 1.76 -11.23; Si 5.16 -1.01 10.37; Si 5.14 -0.89 -10.40; Co -4.04 3.13 10.47; Si -2.82 1.78 -11.24; Si -1.43 -2.37 -11.42; Co -1.41 -3.04 11.32; Co -4.29 3.48 -10.55; Co 3.96 -2.76 11.16; Co 3.98 -2.82 -11.17; Co -1.51 2.81 11.99; Co 1.23 -0.14 -12.35; Si 5.24 1.43 11.20; Si 5.23 1.58 -11.21; Si 2.16 -2.26 -12.38; Co -4.10 -0.08 -12.32; Si 0.31 -4.18 -12.41; Co 2.55 3.87 12.26; Si -3.25 -4.03 12.36; Si -4.87 -2.18 -12.41; Si 4.89 3.71 12.24"}, "notes_on_the_results": {"doubts": ["In a form that counts in the perfect crystal, the pushed Co atom lies 4.7 Å from the guest. So they're nearly two separate defects, which in our tests of CoSi2 gained nothing by parting further."]}, "run_times": ["relaxations with the learned potential PET-MAD, which propose the guest's sites, 4 runs (96 to 174 atoms): 114 to 589 s each on 16 vCPUs (AMD EPYC).", "r²SCAN relaxation, 16 runs (96 to 175 atoms): 70 to 852 s each on 8 vCPUs (AMD EPYC, Intel Xeon).", "r²SCAN single point, with a search for lower electronic states, in the DFT code, 3 runs (96 to 97 atoms): 429 to 477 s each on 8 vCPUs (AMD EPYC).", "PBEsol stresses of the perfect crystal, for its lattice, in the DFT code (3 atoms): 6 s on 16 vCPUs (AMD EPYC).", "PBEsol single point, with a search for lower electronic states, in the DFT code, 2 runs (96 to 97 atoms): 167 to 176 s each on 8 vCPUs (AMD EPYC).", "RPBE stresses of the perfect crystal, for its lattice, in the DFT code (3 atoms): 6 s on 16 vCPUs (AMD EPYC).", "RPBE single point, with a search for lower electronic states, in the DFT code, 2 runs (96 to 97 atoms): 163 to 180 s each on 8 vCPUs (AMD EPYC).", "r²SCAN single point, with a search for lower electronic states, in the DFT code, 5 runs (174 to 175 atoms): 43 to 153 s each on one H200.", "r²SCAN single point, with a search for lower electronic states, in the DFT code, 6 runs (175 atoms): 669 to 1,132 s each on 16 vCPUs (AMD EPYC, Intel Xeon).", "PBEsol single point, with a search for lower electronic states, in the DFT code (175 atoms): 448 s on 16 vCPUs (AMD EPYC).", "PBEsol single point, with a search for lower electronic states, in the DFT code, 3 runs (174 to 175 atoms): 22 to 47 s each on one H100.", "RPBE single point, with a search for lower electronic states, in the DFT code (175 atoms): 452 s on 16 vCPUs (AMD EPYC).", "RPBE single point, with a search for lower electronic states, in the DFT code, 3 runs (174 to 175 atoms): 25 to 77 s each on one H100.", "r²SCAN relaxation, 2 runs (174 to 175 atoms): 25 to 28 s each on one H200.", "r²SCAN relaxation, 6 runs (174 to 175 atoms): 766 to 2,080 s each on 16 vCPUs (AMD EPYC).", "r²SCAN relaxation, 4 runs (174 to 175 atoms): 35 to 61 s each on one H100.", "r²SCAN single point, with a search for lower electronic states, in the DFT code (175 atoms): 152 s on one H100.", "PBEsol single point, with a search for lower electronic states, in the DFT code (175 atoms): 44 s on one H200.", "RPBE single point, with a search for lower electronic states, in the DFT code (175 atoms): 63 s on one H200."]}